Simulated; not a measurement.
{"formula": "CaCu2O4", "space_group": "I4_1/amd", "property": "band gap", "method": {"name": "HSE06, without phonons or spin–orbit coupling, but for the values that name the coupling", "program": "dft", "known_error": "In our one test on a compound with trivalent Cu, Ag or Au, the mixed-valent AgO, HSE06's gap was a few tenths of an eV narrower than the measured one, though it often overstates other metals' gaps between d levels."}, "notes": ["If this gap lies between the filled and the empty d levels of Cu, HSE06 may overstate it, since in pyrite it sets such levels over 1 eV farther apart than GW does (Zhang and Jiang, 2021, Front. Chem. 9, 747972).", "HSE06's band edges were sought on its k-mesh, at points where the ground state's bands lie at or near their edges, and where its own levels pointed to a narrower gap. So a place that symmetry doesn't fix is usually taken from those bands, and is only rough.", "Coordinates of k are in the reciprocal axes of the conventional cell."], "structure": {"origin_choice": 2, "cell": {"a": 5.433, "c": 12.375}, "sites": [["Ca", "4a", 0, 0.75, 0.125], ["Cu", "8d", 0, 0, 0.5], ["O", "16h", 0, 0.0276, 0.2599]], "relaxed_in": "r²SCAN", "starting_structure": "a calculated one from the Materials Project"}, "values": {"band_gap_eV": 2.65, "gap_type": "indirect", "valence_top_at": "Γ", "conduction_bottom_at": "zone-boundary point k = (0.5, 0.5, 0.5)", "least_direct_gap_eV": 3.09, "least_direct_gap_at": "near k = (0.5, 0.4, 0.5)", "band_gap_with_spin_orbit_eV": 2.65}, "ground_state": {"method": "r²SCAN", "program": "dft", "energy_above_hull_meV_per_atom": 138, "band_gap_eV": 0.9, "magnetic_order": "none"}, "notes_on_the_results": {"notes": ["Spin–orbit coupling doesn't change the gap in r²SCAN on this structure, and so is taken not to change HSE06's.", "In hindsight, the test on AgO probably shows no error of HSE06's.", "The remaining notes are on the crystal's structure and ground state.", "The crystal lies 138 meV per atom above another structure of this formula, one from the Materials Project in space group I4_1/a."]}, "run_times": {"this_property": ["HSE06 single point with band energies (14 atoms, 75 k-points, bands at 3 k-points): 38 s on 16 vCPUs (AMD EPYC).", "r²SCAN+SOC single point with band energies (14 atoms, 75 k-points, with a search for the band edges): 1.7 min on 16 vCPUs (AMD EPYC).", "Together these used 38 vCPU-minutes.", "Of these, the runs added for a study of the band edges with spin–orbit coupling used 27 vCPU-minutes."]}}